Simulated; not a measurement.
{"formula": "BaCr3(BO3)4", "space_group": "R32", "property": "relaxed structure and formation energy", "method": {"name": "r²SCAN+U (U = 1 eV on Cr)", "program": "dft", "known_error": "On oxides and halides with a U in our tests, it missed measured formation enthalpies by 0.03 eV per atom and volumes by 1% on average. Its competing phases and elements may have used any of our builds. Put on one zero, their energies agreed within 0.13 meV per atom in nine of ten, but about one magnetic run in fifty ended in another state."}, "notes": ["A learned potential took the relaxation's first steps, and DFT finished it. No distortion of lower symmetry was looked for, except any that an order of spins or orbitals brings, so the crystal may be unstable against one.", "The hull is built from a list of measured and predicted phases of these elements, in the same method. Most of those were relaxed by a learned potential and then loosely by DFT, which in a few left the potential's cell as it was.", "The energies of the metals with a U, and of O₂, F₂ and Cl₂, each have a shift that is fitted to measured formation enthalpies.", "The states at the Fermi level are averaged over about 0.1 eV.", "A label such as B1 counts that element's sites, in the structure's order.", "The formation energy is relative to bcc Ba, Cr's fitted energy, α-rhombohedral B and O₂'s fitted energy.", "Our list of phases has no other structure of this formula, so none was compared.", "r²SCAN+U can choose the wrong magnetic order, or give one to a crystal that really has none."], "caution": "Some of these results are doubtful; see the notes after them.", "structure": {"cell": {"a": 9.566, "c": 7.734}, "sites": [["Ba", "3a", 0, 0, 0], ["Cr", "9d", 0.5563, 0, 0], ["B", "3b", 0, 0, 0.5], ["B", "9e", 0.4394, 0, 0.5], ["O", "9e", 0.5862, 0, 0.5], ["O", "9e", 0.8542, 0, 0.5], ["O", "18f", 0.0298, 0.2234, 0.2064]], "relaxed_in": "r²SCAN+U (U = 1 eV on Cr)", "before_relaxation": {"source": "a calculated one from the Alexandria database", "space_group": "R32", "cell": {"a": 9.714, "c": 7.911}, "sites": [["Ba", "3a", 0, 0, 0], ["Cr", "9d", 0.5565, 0, 0], ["B", "3b", 0, 0, 0.5], ["B", "9e", 0.4404, 0, 0.5], ["O", "9e", 0.5852, 0, 0.5], ["O", "9e", 0.8556, 0, 0.5], ["O", "18f", 0.0298, 0.225, 0.202]]}}, "values": {"formation_energy_eV_per_atom": -2.563, "energy_above_hull_meV_per_atom": 92, "band_gap_eV": 0.0, "states_at_fermi_level_per_eV_per_atom": 0.41, "unenhanced_sommerfeld_coefficient_mJ_per_K2_per_mol_of_atoms": 0.96, "density_g_per_cm3": 4.3, "volume_Å3_per_atom": 10.22, "magnetic_order": "ferromagnetic", "kind_of_order_is_decided_in_this_method": true, "net_moment_μB_per_formula_unit": 8.0, "dimensions_of_bonding": 3, "is_polar": false, "nearest_neighbours_Å": {"B–O": 1.35, "Cr–O": 1.88, "Ba–O": 2.57}, "neighbours": {"Ba": "6 O at 2.57 Å [distorted BaO₆ trigonal prism; 6 more O at 3.16 Å]", "Cr": "6 O (2 at 1.88, 2 at 2.03 and 2 at 2.04 Å) [CrO₆ octahedron, angles 78 to 96°]", "B1 and B2": "3 O at 1.35 to 1.40 Å", "O1 and O2": "1 B at 1.39 to 1.40 Å and 2 Cr at 2.03 to 2.04 Å", "O3": "1 B at 1.35 Å, 1 Cr at 1.88 Å (B–O–Cr 142°) and 1 Ba at 2.57 Å"}, "shortest_distances_of_other_pairs_Å": {"Cr–Cr": 3.16, "Ba–Cr": 3.82}, "lowest_mixture_of_other_formulas": [{"formula": "BaB4O7", "space_group": "Pnma", "share_of_atoms": 0.4, "formation_energy_eV_per_atom": -2.893, "structure_is_from": "the Materials Project"}, {"formula": "CrBO3", "space_group": "R-3c", "share_of_atoms": 0.333, "formation_energy_eV_per_atom": -2.55, "structure_is_from": "the Materials Project"}, {"formula": "Cr2O3", "space_group": "R-3c", "share_of_atoms": 0.167, "formation_energy_eV_per_atom": -2.375, "structure_is_from": "the Materials Project"}, {"formula": "BaCrO4", "space_group": "Pnma", "share_of_atoms": 0.1, "formation_energy_eV_per_atom": -2.51, "structure_is_from": "the Materials Project"}], "energy_above_that_mixture_meV_per_atom": 92}, "notes_on_the_results": {"notes": ["Through its 6 O, Ba shares corners with 6 Cr and 6 B. Through its 6 O, Cr shares edges with 2 Cr, and corners with 2 Ba and 6 B. Through its 3 O, B1 shares corners with 6 Cr. Through its 3 O, B2 shares corners with 2 Ba and 4 Cr.", "Occupations of the d shells' natural orbitals, out of 1 for each spin, with U = 1 eV on Cr: Cr, majority 0.97, 0.95, 0.87, 0.32, 0.30 and minority 0.25, 0.23, 0.10, 0.09 × 2.", "The electrons with a U may settle in several states, and this is the lowest that a search found in this cell.", "Its Fermi level lies about 0.3 eV below a gap of about 2.5 eV, with 1 hole between them for every 20 atoms. A functional without exact exchange, or a high symmetry, can spread out a carrier that the real crystal traps.", "The crystal comes out as a metal with its U, which suits insulators: a U favours moments, and an order of charges or orbitals that would open a gap can be missed."]}, "run_times": {"relaxation_and_ground_state": ["The learned potential PET-OMat, first guess at the structure, which DFT may not use (20 atoms): 8 s on 4 vCPUs (AMD EPYC).", "r²SCAN+U single point, 5 runs (20 atoms): from 13 s (3×3×3 k-mesh, spin-polarised, light settings) to 26 s (54 k-points, spin-polarised) on 4 vCPUs (AMD EPYC), summing to 94 s.", "r²SCAN+U single point, 16 runs (spin-polarised): from 15 s (20 atoms, 180 k-points, light settings) to 4.3 min (40 atoms, 256 k-points) on 16 vCPUs (AMD EPYC), summing to 19 min.", "r²SCAN+U search for the lowest filling of the orbitals, 2 runs (20 atoms, 3×3×3 k-mesh, spin-polarised, light settings): 21 to 27 s each on 4 vCPUs (AMD EPYC).", "r²SCAN+U relaxation, 4 runs (spin-polarised): from 45 s (20 atoms, 176 k-points, 7 steps) to 6.2 min (40 atoms, 108 k-points, 10 steps) on 16 vCPUs, summing to 16 min.", "r²SCAN+U single point with band energies, 2 runs (20 atoms, 8×8×8 k-mesh, spin-polarised): 27 s (bands at 9 k-points) and 42 s (bands at 164 k-points) on 16 vCPUs (AMD EPYC).", "Together these used 9.7 vCPU-hours."]}}